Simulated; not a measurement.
{"formula": "Lu3Y5O12", "space_group": "P1", "property": "refractive index and optical absorption", "method": {"name": "r²SCAN by independent particles, moved to HSE06's gap, without excitons, local fields, phonons or spin–orbit coupling", "program": "dft", "known_error": "In our tests on 54 crystals with direct gaps over 1.2 eV, it missed the refractive index measured below the gap by 3% on average, while Abbe numbers were about a quarter too high, and absorption near the edge was often only half the measured."}, "notes": ["r²SCAN puts lutetium's filled 4f level too high, so it may form the valence top here or mix into it, where a real crystal's doesn't.", "The remaining notes are on the crystal's structure and ground state.", "The gap in r²SCAN is typically 20 to 30% too narrow, by our tests."], "structure": {"cell": {"a": 9.106, "b": 9.097, "c": 9.114, "alpha": 109.45, "beta": 109.54, "gamma": 109.42}, "sites": [["Lu", "1a", 0, 0, 0], ["Lu", "1a", 0.0335, 0.8156, 0.2806], ["Lu", "1a", 0.2481, 0.7827, 0.9656], ["Lu", "1a", 0.314, 0.2822, 0.5297], ["Lu", "1a", 0.533, 0.7504, 0.7176], ["Lu", "1a", 0.8152, 0.2813, 0.0314], ["Y", "1a", 0.0323, 0.315, 0.782], ["Y", "1a", 0.0653, 0.564, 0.4988], ["Y", "1a", 0.2815, 0.5325, 0.2494], ["Y", "1a", 0.2835, 0.0317, 0.7475], ["Y", "1a", 0.5009, 0.5013, 0.9977], ["Y", "1a", 0.5302, 0.2482, 0.2148], ["Y", "1a", 0.5627, 0.0638, 0.4984], ["Y", "1a", 0.7519, 0.7831, 0.4685], ["Y", "1a", 0.7823, 0.5343, 0.7528], ["Y", "1a", 0.7819, 0.0306, 0.2456], ["O", "1a", 0.0103, 0.5241, 0.7083], ["O", "1a", 0.0131, 0.7931, 0.5188], ["O", "1a", 0.026, 0.7645, 0.0243], ["O", "1a", 0.0384, 0.5629, 0.2333], ["O", "1a", 0.0533, 0.2588, 0.0108], ["O", "1a", 0.0565, 0.0769, 0.2795], ["O", "1a", 0.2403, 0.2614, 0.7339], ["O", "1a", 0.2458, 0.0407, 0.9849], ["O", "1a", 0.2727, 0.4885, 0.4783], ["O", "1a", 0.2932, 0.5785, 0.0209], ["O", "1a", 0.3095, 0.0199, 0.5048], ["O", "1a", 0.3288, 0.8035, 0.7645], ["O", "1a", 0.5073, 0.9856, 0.2133], ["O", "1a", 0.5105, 0.8033, 0.4935], ["O", "1a", 0.5218, 0.5017, 0.2592], ["O", "1a", 0.5402, 0.3045, 0.4786], ["O", "1a", 0.5511, 0.5452, 0.7886], ["O", "1a", 0.5562, 0.2713, 0.9763], ["O", "1a", 0.7394, 0.0008, 0.9742], ["O", "1a", 0.7563, 0.7614, 0.2058], ["O", "1a", 0.7706, 0.2926, 0.7839], ["O", "1a", 0.7958, 0.7757, 0.7222], ["O", "1a", 0.8136, 0.3018, 0.2888], ["O", "1a", 0.8238, 0.0638, 0.518]], "relaxed_in": "r²SCAN", "starting_structure": "a guess, made by putting other elements into another crystal's structure, and relaxing or resizing it with learned potentials"}, "values": {"refractive_index_at_long_wavelengths": 1.9, "electronic_permittivity": 3.61, "refractive_index_at_589_nm": 1.93, "birefringence_at_long_wavelengths": 0.001, "birefringence_at_589_nm": 0.002, "abbe_number": 46, "onset_of_direct_absorption_at_1_per_μm_eV": 5.65, "onset_above_band_gap_eV": 0.09, "onset_of_direct_absorption_at_10_per_μm_eV": 6.52, "direct_absorption_at_589_nm_per_μm": 0, "efficiency_of_an_ideal_solar_cell_0.5_μm_thick_by_direct_absorption_percent": 0.0}, "ground_state": {"method": "r²SCAN", "program": "dft", "energy_above_hull_meV_per_atom": 2, "magnetic_order": "none"}, "notes_on_the_results": {"notes": ["Every transition is moved up by 1.14 eV, which makes the least direct gap 5.58 eV, as in HSE06. That is also its band gap, to within 0.02 eV.", "The transition across r²SCAN's least direct gap, at Γ, is weak: its Kane energy 2|p|²/m is 0.80 eV, as a mean over polarisations. The first transition at that point whose mean Kane energy is 1 eV or more lies 0.06 eV higher.", "The polarisations' onsets lie close together: their spread, from where one reaches 1 per μm to where all do, is 0.07 eV.", "Up to 13 eV, the mean ε₂, smoothed, has peaks of 4.8 at 9.3 eV and 5.1 at 11.5 eV.", "The onsets share the error of HSE06's gap. In our tests on crystals other than halides to which it gave 4 to 6 eV, HSE06 missed 14 measured band gaps by 0.4 eV on average, nearly always too narrow, and 28 edges of absorption by as much, either way."]}, "run_times": {"this_property": ["HSE06 single point with band energies (40 atoms, 2×2×2 k-mesh, bands at 1 k-point): 46 s on 32 vCPUs (AMD EPYC).", "r²SCAN single point with independent-particle optics, 2 runs (40 atoms, 3×3×3 k-mesh): 62 s (1 k-point for the optics, 150 empty bands) and 28 min (203 empty bands) on 16 vCPUs (AMD EPYC).", "Together these used 8.3 vCPU-hours."]}}